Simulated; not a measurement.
{"formula": "SrCaF4", "space_group": "I4_1/amd", "property": "band gap under pressure", "method": {"name": "r²SCAN, from cells of slightly less and more volume with the shape and atoms relaxed, at 0 K", "program": "dft", "known_error": "In our tests of r²SCAN on nine mostly stiff crystals without moments, the gap's dE/d ln V was on average 1.0 eV from the measured one and its dE/dP 7 meV per GPa, though a soft crystal's error per GPa can be many times that."}, "notes": ["The remaining notes are on the crystal's structure and ground state.", "The gap of a halide in r²SCAN is typically 25 to 35% too narrow, by our tests."], "structure": {"origin_choice": 2, "cell": {"a": 5.629, "c": 11.193}, "sites": [["Sr", "4a", 0, 0.75, 0.125], ["Ca", "4b", 0, 0.25, 0.375], ["F", "16f", 0.2638, 0, 0]], "relaxed_in": "r²SCAN", "starting_structure": "a calculated one from the Alexandria database"}, "values": {"gap_slope_with_pressure_meV_per_GPa": 68.7, "gap_slope_with_log_volume_eV": -5.59, "least_direct_gap_slope_with_log_volume_eV": -5.59, "hydrostatic_bulk_modulus_GPa": 81.3}, "ground_state": {"method": "r²SCAN", "program": "dft", "energy_above_hull_meV_per_atom": 14, "band_gap_eV": 7.75, "magnetic_order": "none"}, "notes_on_the_results": {"notes": ["With 2% less and more volume (steps of 0.02 in ln V), and the shape and atoms relaxed, the pressure changes by +1.70 and −1.55 GPa, which is a bulk modulus of 81.3 GPa. Each 1% of volume changes a by 0.33% and c by 0.34%.", "The r²SCAN gap changes by +113 meV when squeezed and by −111 meV when stretched, so dE/d ln V is −5.59 eV and dE/dP is 68.7 meV per GPa.", "The gap stays direct, so the least direct gap has nearly the same slope."]}, "run_times": {"this_property": ["r²SCAN relaxation in a fixed cell, 5 runs (12 atoms, 245 k-points): from 5 s (1 step) to 8 s (3 steps) on 16 vCPUs (AMD EPYC), summing to 32 s.", "r²SCAN single point with band energies, 3 runs (12 atoms, 75 k-points): from 10 s to 12 s (both of those: bands at 37 k-points) on 4 vCPUs (AMD EPYC), summing to 34 s.", "Together these used 11 vCPU-minutes."]}}